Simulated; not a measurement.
{"formula": "Ru2NbSn", "space_group": "I4/mmm", "property": "Mössbauer parameters", "of": {"nucleus": "119Sn"}, "method": {"name": "r²SCAN", "program": "dft", "known_error": "In our tests its isomer shifts missed 27 measured ones by 0.12 mm/s on average, and its splittings were typically a quarter off, and too large for tin(II)."}, "notes": ["The parameters are for atoms at rest. Velocities are for the γ ray of 23.87 keV. The splitting has the sign of eQVzz, for the excited level's tabulated quadrupole moment Q of −132 mb (Stone, IAEA, INDC(NDS)-0833, 2021).", "The hyperfine field rests on the calculated magnetic order, leaves out its orbital and dipolar parts, and isn't given as a value. At Sb in Pd₂MnSb it was 15% too large (Phys. Rev. C 13, OSTI 7362589).", "The isomer shift is against CaSnO₃ or SnO₂, from the density at the nucleus by a straight line that is fitted to the measured shifts of 27 sites. How well it ranks similar crystals hasn't been tested.", "Spin–orbit coupling is left out, which can move the gradients at and beside Sn. In our tests it moved some heavy elements' by next to nothing, and Bi's in Bi₂Se₃ by over half.", "The gradients are those of the magnetic state, whose order, uneven filling of the orbitals or slight distortion can give a site a gradient or an asymmetry that the structure's symmetry forbids.", "The remaining notes are on the crystal's structure and ground state.", "The magnetic orders were compared without spin–orbit coupling, which is strong on Ru, and can change which is lowest.", "r²SCAN can give a metal moments that are too large, or that the real one lacks, and can choose the wrong order."], "caution": "The crystal's structure or ground state is in some doubt; see the notes after the results.", "structure": {"cell": {"a": 4.57, "c": 6.172}, "sites": [["Ru", "4d", 0, 0.5, 0.25], ["Nb", "2a", 0, 0, 0], ["Sn", "2b", 0, 0, 0.5]], "relaxed_in": "r²SCAN", "starting_structure": "a calculated one from the Open Quantum Materials Database"}, "values": {"sites": {"Sn": {"isomer_shift_mm_per_s": 1.21, "quadrupole_splitting_mm_per_s": 0.08, "Vzz_1e21_V_per_m2": -0.91, "asymmetry": 0, "Vzz_axis": "along c (towards a neighbouring Nb)", "contact_hyperfine_field_T": null}}}, "ground_state": {"method": "r²SCAN", "program": "dft", "energy_above_hull_meV_per_atom": 44, "magnetic_order": "antiferromagnetic"}, "notes_on_the_results": {"notes": ["At Sn the calculation gives a contact hyperfine field of zero.", "By Löwdin's projections, Sn's valence shell holds 1.22 s and 2.84 p electrons, of which the p orbital along the axis of Vzz holds 0.95 electrons, and the two across it 0.95 each on average. These counts move charge from anions to cations, so they compare only between sites with like neighbours, and to about 0.03 electron. In our tests an imbalance of under 0.2 electron followed the gradient poorly. In a few test crystals an s electron was worth about +3.6 mm/s of shift, and a p electron −0.4.", "The remaining notes are on the crystal's structure and ground state.", "The crystal's relaxation began in space group Fm-3m with 4 atoms in the primitive cell, and didn't keep that symmetry.", "Another structure of this formula, one from OQMD in space group I4/mmm too, with much the same sites, lies 23 meV per atom below the crystal.", "Against the structure on which the magnetic orders were first compared, the lowest one's relaxation strains the crystal by up to 3.0%."]}, "run_times": {"this_property": ["r²SCAN single point with electric field gradients, 2 runs (8 atoms, spin-polarised): 27 s (2,916 k-points) and 27 s (1,372 k-points) on 16 vCPUs.", "r²SCAN single point (8 atoms, 1,728 k-points, spin-polarised): 20 s on 16 vCPUs (AMD EPYC).", "Together these used 20 vCPU-minutes."]}}